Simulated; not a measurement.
{"formula": "K2Ag4S3", "space_group": "C2/m", "property": "band gap under pressure", "method": {"name": "r²SCAN, from cells of slightly less and more volume with the shape and atoms relaxed, at 0 K", "program": "dft", "known_error": "In our tests of r²SCAN on nine mostly stiff crystals without moments, the gap's dE/d ln V was on average 1.0 eV from the measured one and its dE/dP 7 meV per GPa, though a soft crystal's error per GPa can be many times that."}, "notes": ["The remaining notes are on the crystal's structure and ground state.", "r²SCAN puts Cu's and Ag's filled d levels too high, so such a compound's gap is typically 0.6 to 1.1 eV too narrow, and can close."], "caution": "Some of these results are doubtful; see the notes after them.", "structure": {"cell": {"a": 17.573, "b": 4.265, "c": 11.586, "beta": 108.25}, "sites": [["K", "4i", 0.1679, 0, 0.3404], ["K", "4i", 0.3134, 0, 0.1587], ["Ag", "4i", 0.092, 0, 0.0111], ["Ag", "4i", 0.0888, 0, 0.5848], ["Ag", "4i", 0.4777, 0, 0.8677], ["Ag", "4i", 0.4868, 0, 0.6223], ["S", "4i", 0.0332, 0, 0.7753], ["S", "4i", 0.3378, 0, 0.886], ["S", "4i", 0.354, 0, 0.4595]], "relaxed_in": "r²SCAN", "starting_structure": "a measured one from the Crystallography Open Database"}, "values": {"gap_slope_with_pressure_meV_per_GPa": 1.0, "gap_slope_with_log_volume_eV": -0.04, "least_direct_gap_slope_with_log_volume_eV": -0.04, "hydrostatic_bulk_modulus_GPa": 37.6}, "ground_state": {"method": "r²SCAN", "program": "dft", "energy_above_hull_meV_per_atom": 0, "band_gap_eV": 0.38, "magnetic_order": "none"}, "notes_on_the_results": {"notes": ["With 1% less and more volume (steps of 0.01 in ln V), and the shape and atoms relaxed, the pressure changes by +0.39 and −0.37 GPa, which is a bulk modulus of 37.6 GPa. Each 1% of volume changes a by 0.44%, b by 0.23% and c by 0.34%, and the angles too.", "The r²SCAN gap changes by 0 meV when squeezed and by 0 meV when stretched, so dE/d ln V is −0.04 eV and dE/dP is 1.0 meV per GPa.", "The gap stays direct, so the least direct gap has nearly the same slope.", "A slope of under 1 eV in the volume is within the method's error, so even its sign is unsure."]}, "run_times": {"this_property": ["r²SCAN relaxation in a fixed cell, 7 runs (18 atoms, 120 k-points): from 15 s (2 steps) to 27 s (4 steps) on 16 vCPUs (AMD EPYC), summing to 2.5 min.", "r²SCAN single point with band energies, 3 runs (18 atoms, 60 k-points, bands at 36 k-points): 10 to 11 s each on 16 vCPUs (AMD EPYC), summing to 31 s.", "Together these used 48 vCPU-minutes."]}}